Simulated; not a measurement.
{"formula": "Ba2Sb2O2Se3", "space_group": "C2/m", "property": "relaxed structure and formation energy", "method": {"name": "r²SCAN+rVV10", "program": "dft", "known_error": "On compounds with a large volume per atom in our tests, it missed measured formation enthalpies by 0.06 eV per atom and volumes by 1.7% on average. Its competing phases and elements may have used any of our builds. Put on one zero, their energies agreed within 0.13 meV per atom in nine of ten, but about one magnetic run in fifty ended in another state."}, "notes": ["The values with spin–orbit coupling rest on a further run, with no atom moved. All the others leave it out.", "The hull is built from a list of measured and predicted phases of these elements, in the same method. Most of those were relaxed by a learned potential and then loosely by DFT, which in a few left the potential's cell as it was.", "A label such as Se1 counts that element's sites, in the structure's order.", "Our list of phases has no other structure of this formula, so none was compared.", "Without spin–orbit coupling, a narrow gap in r²SCAN+rVV10 of a compound of Sb, Te, Hg or Tl can be too wide as well as too narrow."], "caution": "Some of these results are doubtful; see the notes after them.", "structure": {"cell": {"a": 13.799, "b": 4.124, "c": 9.844, "beta": 124.41}, "sites": [["Ba", "4i", 0.0937, 0, 0.3903], ["Sb", "4i", 0.3129, 0, 0.8584], ["O", "4i", 0.3152, 0, 0.662], ["Se", "2a", 0, 0, 0], ["Se", "4i", 0.3586, 0, 0.2843]], "relaxed_in": "r²SCAN+rVV10", "before_relaxation": {"source": "a guess, made by putting other elements into another crystal's structure, and relaxing or resizing it with learned potentials", "space_group": "C2/m", "cell": {"a": 13.968, "b": 4.145, "c": 10.054, "beta": 125.24}, "sites": [["Ba", "4i", 0.0929, 0, 0.3869], ["Sb", "4i", 0.3114, 0, 0.8522], ["O", "4i", 0.3146, 0, 0.66], ["Se", "2a", 0, 0, 0], ["Se", "4i", 0.3585, 0, 0.2915]]}}, "values": {"formation_energy_eV_per_atom": -1.712, "energy_above_hull_meV_per_atom": 0, "cohesive_energy_eV_per_atom": 4.36, "band_gap_eV": 1.17, "gap_is_direct": true, "least_direct_gap_eV": 1.17, "density_g_per_cm3": 5.66, "volume_Å3_per_atom": 25.67, "magnetic_order": "none", "formation_energy_with_spin_orbit_eV_per_atom": -1.705, "band_gap_with_spin_orbit_eV": 1.11, "least_direct_gap_with_spin_orbit_eV": 1.11, "dimensions_of_bonding": 3, "is_polar": false, "nearest_neighbours_Å": {"Sb–O": 1.95, "Ba–O": 2.61, "Sb–Se": 2.84}, "neighbours": {"Ba": "3 O (2 at 2.61 and 1 at 2.69 Å) and 5 Se (1 at 3.29, 2 at 3.47 and 2 at 3.54 Å)", "Sb": "1 O at 1.95 Å and 4 Se (2 at 2.84 and 2 at 2.97 Å) [SbOSe₄ square pyramid]", "O": "1 Sb at 1.95 Å and 3 Ba (2 at 2.61 and 1 at 2.69 Å)", "Se1": "4 Sb at 2.97 Å and 2 Ba at 3.29 Å", "Se2": "2 Sb at 2.84 Å (93° apart) and 4 Ba (2 at 3.47 and 2 at 3.54 Å)"}, "shortest_distances_of_other_pairs_Å": {"Ba–Sb": 3.82}, "lowest_mixture_of_other_formulas": [{"formula": "BaSb2Se4", "space_group": "P2_1/c", "share_of_atoms": 0.467, "formation_energy_eV_per_atom": -0.944, "structure_is_from": "the Materials Project"}, {"formula": "Ba2Sb2O5", "space_group": "Pnma", "share_of_atoms": 0.4, "formation_energy_eV_per_atom": -2.316, "structure_is_from": "the Materials Project"}, {"formula": "BaSe", "space_group": "Fm-3m", "share_of_atoms": 0.133, "formation_energy_eV_per_atom": -2.395, "structure_is_from": "the Materials Project"}], "energy_above_that_mixture_meV_per_atom": -25}, "notes_on_the_results": {"notes": ["A learned potential took the relaxation's first steps, and DFT finished it. Its relaxation looked for no distortion of lower symmetry, except any that an order of spins or orbitals brings. A separate calculation of its harmonic phonons, in the same method, gave an imaginary mode. That may mean that the crystal would distort at 0 K. These values are for the structure as given.", "Through its 3 O and 5 Se, Ba shares faces with 3 Ba and 1 Sb, edges with 4 Ba and 3 Sb, and corners with 1 Ba and 6 Sb. Through its 1 O and 4 Se, Sb shares a face with 1 Ba, edges with 3 Ba and 3 Sb, and corners with 6 Ba and 2 Sb (Sb–Se–Sb 180°).", "The formation energy is relative to bcc Ba, rhombohedral Sb, O₂ molecules and trigonal Se.", "The relaxed crystal is itself among the listed phases, one built by analogy with a form of Sr₂Sb₂O₂Se₃.", "No moments survive from a start with parallel spins.", "The band gap is direct, at the zone-boundary point k = (1, 0, 0). The conduction bands are as low at a point near k = (0.83, 0, −0.67), to within 0.01 eV. Here k is in the reciprocal axes of the conventional cell."]}, "run_times": {"relaxation_and_ground_state": ["The learned potential PET-MAD, first guess at the structure, which DFT may not use (9 atoms): 13 s on 4 vCPUs (AMD EPYC).", "r²SCAN+rVV10 single point, 3 runs (9 atoms): from 7 s (30 k-points) to 15 s (180 k-points) on 4 vCPUs (AMD EPYC), summing to 34 s.", "r²SCAN+rVV10 relaxation (9 atoms, 48 k-points, 6 steps): 9 s on 16 vCPUs (AMD EPYC).", "r²SCAN+rVV10 single point with band energies (9 atoms, 48 k-points, bands at 89 k-points): 7 s on 16 vCPUs (AMD EPYC).", "r²SCAN+rVV10 single point with band energies (9 atoms, 48 k-points, bands at 15 k-points): 8 s on 4 vCPUs (AMD EPYC).", "r²SCAN+rVV10+SOC single point with band energies (9 atoms, 30 k-points, bands at 11 k-points): 7 s on 16 vCPUs (AMD EPYC).", "Together these used 9.8 vCPU-minutes."]}}